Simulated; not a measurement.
{"formula": "Tl2PmSmSe4", "space_group": "P2/m", "property": "relaxed structure and formation energy", "method": {"name": "r²SCAN+rVV10", "program": "our DFT code"}, "notes": ["A learned potential took the relaxation's first steps, and DFT finished it. No distortion of lower symmetry was looked for, except any that an order of spins or orbitals brings, so the crystal may be unstable against one.", "The values with spin–orbit coupling rest on a further run, with no atom moved. All the others leave it out. In our tests on six compounds, our DFT code and VASP differed by 0.01 eV per atom on average in the coupling's effect on the formation energy.", "The hull is built from a list of measured and predicted phases of these elements, in the same method. Most of those were relaxed by a learned potential and then loosely by DFT, which in a few left the potential's cell as it was.", "The density takes Pm's mass number as 145.", "A label such as Tl1 counts that element's sites, in the structure's order.", "Our list of phases has no other structure of this formula, so none was compared.", "Pm and Sm are calculated as trivalent, with their 4f electrons held in the core, so those moments and levels are left out. Their PAW files are pslibrary's, regenerated with an added f projector that was set by agreement with VASP.", "Holding 4f in the core leaves false steps in formation energy from one lanthanide to the next. The energy above the hull mostly cancels these steps. A frozen 4f shell overstates the lanthanides' contraction. In our r²SCAN tests against measured cells, insulators' volumes were typically 2% too large with Pr or Nd and 1 to 2% too small with Dy to Tm, against 0.5% too large with Y, La or Lu. Sm's empty 4f level may really lie below the conduction band, and narrow the gap.", "Promethium has no stable isotope, so this crystal is radioactive.", "The gap in r²SCAN+rVV10 is typically 20 to 30% too narrow, by our tests.", "Its values with spin–orbit coupling are our DFT code's without it, plus the changes that VASP finds in r²SCAN, since our DFT code can't add it with our PAW files that hold 4f electrons in the core."], "values": {"formation_energy_eV_per_atom": -1.596, "energy_above_hull_meV_per_atom": 0, "band_gap_eV": 1.33, "gap_is_direct": false, "least_direct_gap_eV": 1.42, "density_g_per_cm3": 7.11, "volume_Å3_per_atom": 29.76, "magnetic_order_without_4f_moments": "none", "formation_energy_with_spin_orbit_eV_per_atom": -1.562, "band_gap_with_spin_orbit_eV": 1.29, "least_direct_gap_with_spin_orbit_eV": 1.38, "dimensions_of_bonding": 3, "is_polar": false, "nearest_neighbours_Å": {"Sm–Se": 2.93, "Pm–Se": 2.94, "Tl–Se": 3.29}, "neighbours": {"Tl1": "6 Se at 3.30 Å [TlSe₆ octahedron, angles 80 to 100°]", "Tl2": "6 Se at 3.29 Å [TlSe₆ octahedron, angles 80 to 100°]", "Pm": "6 Se at 2.94 Å [PmSe₆ octahedron]", "Sm": "6 Se at 2.93 Å [SmSe₆ octahedron]", "Se1": "1 Sm at 2.93 Å, 2 Pm at 2.94 Å and 3 Tl (2 at 3.29 and 1 at 3.30 Å)", "Se2": "2 Sm at 2.93 Å, 1 Pm at 2.94 Å and 3 Tl (1 at 3.29 and 2 at 3.30 Å)"}, "lowest_mixture_of_other_formulas": [{"formula": "TlPmSe2", "space_group": "R-3m", "share_of_atoms": 0.5, "formation_energy_eV_per_atom": -1.593, "structure_is_by_analogy": true}, {"formula": "TlSmSe2", "space_group": "R-3m", "share_of_atoms": 0.5, "formation_energy_eV_per_atom": -1.599, "structure_is_from": "the Materials Project"}], "energy_above_that_mixture_meV_per_atom": 0}, "structure": {"cell": {"a": 7.33, "b": 4.232, "c": 8.055, "beta": 107.65}, "sites": [["Tl", "1a", 0, 0, 0], ["Tl", "1e", 0.5, 0.5, 0], ["Pm", "1f", 0, 0.5, 0.5], ["Sm", "1g", 0.5, 0, 0.5], ["Se", "2m", 0.2387, 0, 0.7117], ["Se", "2n", 0.2645, 0.5, 0.289]], "relaxed_in": "r²SCAN+rVV10", "before_relaxation": {"source": "a calculated one from the Alexandria database", "space_group": "P2/m", "cell": {"a": 7.421, "b": 4.285, "c": 8.142, "beta": 107.67}, "sites": [["Tl", "1a", 0, 0, 0], ["Tl", "1e", 0.5, 0.5, 0], ["Pm", "1f", 0, 0.5, 0.5], ["Sm", "1g", 0.5, 0, 0.5], ["Se", "2m", 0.2375, 0, 0.7094], ["Se", "2n", 0.2649, 0.5, 0.2911]]}}, "notes_on_the_results": {"notes": ["Through its 6 Se, Tl1 shares edges with 6 Tl, 4 Pm and 2 Sm, and corners with 6 Sm. Through its 6 Se, Tl2 shares edges with 6 Tl, 2 Pm and 4 Sm, and corners with 6 Pm. Through its 6 Se, Pm shares edges with 6 Tl, 2 Pm and 4 Sm, and corners with 6 Tl. Through its 6 Se, Sm shares edges with 6 Tl, 4 Pm and 2 Sm, and corners with 6 Tl.", "The formation energy is relative to hcp Tl, double hcp Pm, rhombohedral Sm and trigonal Se.", "No moments survive from a start with parallel spins.", "The band gap is indirect, from the zone-boundary point k = (0, 0, 0.5) to the zone-boundary point k = (0.5, 0.5, −0.5). The least direct gap lies at the zone-boundary point k = (0, 0, 0.5). Here k is in the reciprocal axes of the conventional cell.", "In VASP's r²SCAN, the gap with spin–orbit coupling is 1.35 eV, against 1.38 eV without it."], "on_the_method": {"known_error": "On compounds with a large volume per atom in our tests, it missed measured formation enthalpies by 0.06 eV per atom and volumes by 1.7% on average. Its competing phases and elements may have used any of our builds. Put on one zero, their energies agreed within 0.13 meV per atom in nine of ten, but about one magnetic run in fifty ended in another state."}}, "run_times": {"relaxation_and_ground_state": ["The learned potential PET-OMat, first guess at the structure, which DFT may not use (8 atoms): 11 s on 4 vCPUs (AMD EPYC).", "Our DFT code, r²SCAN+rVV10 single point (8 atoms, 36 k-points, spin-polarised): 26 s on 4 vCPUs (Intel Xeon).", "Our DFT code, r²SCAN+rVV10 relaxation (8 atoms, 36 k-points, 5 steps): 21 s on 4 vCPUs (Intel Xeon).", "Our DFT code, r²SCAN+rVV10 relaxation (8 atoms, 168 k-points, 5 steps): 17 s on 16 vCPUs (Intel Xeon).", "Our DFT code, r²SCAN+rVV10 single point with band energies (8 atoms, 36 k-points, bands at 101 k-points): 9 s on 16 vCPUs (Intel Xeon).", "Our DFT code, r²SCAN+rVV10 single point with band energies (8 atoms, 36 k-points, bands at 36 k-points): 21 s on 4 vCPUs (Intel Xeon)."]}}